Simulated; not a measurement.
{"formula": "KYW2O8", "space_group": "C2/c", "property": "elastic stiffness", "method": {"name": "r²SCAN, from the stresses under strains of about 1% with the atoms relaxed, at 0 K", "program": "dft", "known_error": "In our tests of r²SCAN on semiconductors and insulators without moments, the bulk modulus was typically 6% from the measured one (167 crystals), and the shear modulus 4%, mostly too high (57)."}, "notes": ["The constants are the independent ones, in Voigt's notation, with x along a and y in the plane of a and b.", "The first three moduli are a polycrystal's, as Hill's means of Reuss's and Voigt's bounds, and they give the sound speeds and the Debye temperature. The hydrostatic bulk modulus is a single crystal's, in the limit of zero pressure. The minimum conductivity is Cahill's estimate of what vibrations alone would carry in the same solid fully disordered, at high temperature, and isn't the crystal's.", "An elastically stable crystal can still have unstable vibrations.", "The values leave out spin–orbit coupling.", "The remaining notes are on the crystal's structure and ground state.", "In a wide-gap oxide of Ti, V, Nb, Ta, Mo or W, the gap in r²SCAN is typically 0 to 15% below the measured edge of absorption, by our tests."], "caution": "The crystal's structure or ground state is in some doubt; see the notes after the results.", "values": {"bulk_modulus_GPa": 103, "shear_modulus_GPa": 45.1, "young_modulus_GPa": 118, "poisson_ratio": 0.31, "elastically_stable": true, "elastic_constants_GPa": {"C11": 135, "C12": 62.1, "C13": 77.0, "C22": 177, "C23": 90.6, "C33": 172, "C44": 60.5, "C55": 57.8, "C66": 37.2, "C15": -2.4, "C25": 10.5, "C35": 21.7, "C46": -16.4}, "density_g_per_cm3": 6.56, "hydrostatic_bulk_modulus_GPa": 101, "bulk_modulus_bounds_GPa": [101, 105], "shear_modulus_bounds_GPa": [42.2, 48.1], "universal_anisotropy_index": 0.73, "bulk_over_shear_modulus": 2.28, "young_moduli_along_x_y_z_GPa": [94.4, 125, 101], "linear_compressibilities_along_x_y_z_per_TPa": [4.73, 2.86, 2.35], "longitudinal_sound_speed_km_per_s": 4.98, "transverse_sound_speed_km_per_s": 2.62, "mean_sound_speed_km_per_s": 2.93, "debye_temperature_K": 370, "minimum_lattice_thermal_conductivity_W_per_m_K": 1.0}, "measured": ["Measured: density 6.565 g/cm³ (single crystal).", "Measured: density 6.53 g/cm³ (monoclinic, directly measured)."], "structure": {"cell": {"a": 10.662, "b": 10.365, "c": 7.551, "beta": 130.82}, "sites": [["K", "4e", 0, 0.2009, 0.25], ["Y", "4e", 0, 0.7722, 0.25], ["W", "8f", 0.1966, 0.5007, 0.736], ["O", "8f", 0.0236, 0.3919, 0.9707], ["O", "8f", 0.126, 0.0812, 0.6881], ["O", "8f", 0.1912, 0.4245, 0.4435], ["O", "8f", 0.2253, 0.1573, 0.126]], "relaxed_in": "r²SCAN", "starting_structure": "a calculated one from the Materials Project"}, "ground_state": {"method": "r²SCAN", "program": "dft", "energy_above_hull_meV_per_atom": 0, "magnetic_order": "none"}, "notes_on_the_results": {"notes": ["The remaining notes are on the crystal's structure and ground state.", "Learned potentials relaxed some other structures of this formula and put them higher, and DFT didn't calculate them, so one may still be lower."]}, "run_times": {"this_property": ["r²SCAN relaxation in a fixed cell for the elastic constants, 9 runs (24 atoms, 60 k-points): from 12 s (2 steps) to 27 s (6 steps) on 16 vCPUs (AMD EPYC), summing to 3.2 min."]}}